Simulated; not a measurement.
{"formula": "NiMnTe4", "space_group": "P2/m", "property": "band gap", "method": {"name": "HSE06, without phonons or spin–orbit coupling", "program": "dft", "known_error": "In our tests HSE06 left no gap in two magnets that are measured to have one of about 1 eV or more."}, "notes": ["The calculation keeps the crystal's symmetry, so it could miss a gap that needs orbitals or charges to order, or atoms to pair.", "The remaining notes are on the crystal's structure and ground state.", "r²SCAN+rVV10 can give a metal moments that are too large, or that the real one lacks, and can choose the wrong order."], "structure": {"cell": {"a": 5.582, "b": 3.889, "c": 6.769, "beta": 90.87}, "sites": [["Ni", "1a", 0, 0, 0], ["Mn", "1f", 0, 0.5, 0.5], ["Te", "2m", 0.2624, 0, 0.3278], ["Te", "2n", 0.2391, 0.5, 0.8493]], "relaxed_in": "r²SCAN+rVV10", "starting_structure": "a calculated one from the Alexandria database"}, "values": {"band_gap_eV": 0.0}, "ground_state": {"method": "r²SCAN+rVV10", "program": "dft", "energy_above_hull_meV_per_atom": 35, "band_gap_eV": 0.0, "band_gap_with_spin_orbit_eV": 0.0, "magnetic_order": "ferromagnetic"}, "notes_on_the_results": {"notes": ["Neither spin has a gap at the Fermi level in HSE06."]}, "run_times": {"this_property": ["HSE06 single point with band energies, 2 runs (6 atoms, 96 k-points, bands at 11 k-points, spin-polarised): 49 to 53 s each on 16 vCPUs (AMD EPYC).", "PBEsol+U single point, 2 runs (6 atoms, 18 k-points, spin-polarised): 6 s each on 4 vCPUs (AMD EPYC).", "PBEsol+U search for the lowest filling of the orbitals (6 atoms, 18 k-points, spin-polarised, light settings): 6 s on 4 vCPUs (AMD EPYC).", "Together these used 28 vCPU-minutes."]}}